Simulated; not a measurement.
{"formula": "Ca2Ag3F8", "space_group": "C2/m", "property": "magnetic ground state among collinear orders", "method": {"name": "r²SCAN", "program": "dft", "known_error": "On oxides and halides that come out as metals without a U in our tests, it told rightly whether a magnet has a net moment or is an antiferromagnet in 25 of 44, and gave moments to 32 of 38 that have no magnetic order. Its competing phases and elements may have used any of our builds. Put on one zero, their energies agreed within 0.13 meV per atom in nine of ten, but about one magnetic run in fifty ended in another state."}, "notes": ["The moments are spins alone, and a site's is that within a sphere whose radius is about 0.4 of its atom's shortest bond.", "A label such as Ag1 counts that element's sites, in the structure's order.", "Without a U, r²SCAN can turn an insulating oxide or halide with moments into a metal.", "r²SCAN can give a metal moments that are too large, or that the real one lacks, and can choose the wrong order."], "caution": "Some of these results are doubtful; see the notes after them.", "structure": {"cell": {"a": 11.697, "b": 8.147, "c": 3.794, "beta": 97.08}, "sites": [["Ag", "2a", 0, 0, 0], ["Ag", "4h", 0, 0.2682, 0.5], ["Ca", "4i", 0.2665, 0, 0.9969], ["F", "4i", 0.1444, 0, 0.4548], ["F", "4i", 0.3782, 0, 0.5459], ["F", "8j", 0.1335, 0.2474, 0.9496]], "relaxed_in": "r²SCAN", "starting_structure": "a calculated one from the Alexandria database"}, "values": {"magnetic_order": "ferromagnetic", "kind_of_order_is_decided_in_this_method": false, "net_moment_μB_per_formula_unit": 1.0, "magnetisation_T": 0.065, "site_moments_μB": {"Ag1": 0.05, "Ag2": 0.28, "F3": 0.07}, "spin_polarisation_at_fermi_level_percent": -100, "whole_band_gap_of_the_insulating_spin_eV": 3.01, "list_of_orders": [{"order": "parallel spins", "energy_meV_per_magnetic_atom": 0}, {"order": "spins opposed in none of the Ag2–Ag2 pairs at 3.78 Å, none at 3.79 Å and all at 5.86 Å", "energy_meV_per_magnetic_atom": 4.0}, {"order": "spins opposed in all of the Ag2–Ag2 pairs at 3.78 Å, all at 3.79 Å and all at 5.86 Å", "energy_meV_per_magnetic_atom": 5.5}, {"order": "spins opposed in all of the Ag2–Ag2 pairs at 3.78 Å, all at 3.79 Å and none at 5.86 Å", "energy_meV_per_magnetic_atom": 9.2}]}, "ground_state": {"method": "r²SCAN", "program": "dft", "energy_above_hull_meV_per_atom": 93}, "notes_on_the_results": {"notes": ["By their coarse meshes of k-points, the list's energies can be several meV off.", "The polarisation is averaged over about 0.1 eV, and is negative since it favours the minority spin.", "The magnetic order is undecided, since the lowest states are too close to rank with confidence. One of them has opposed spins and no net moment, and the values are for another.", "This is the lowest state found from nine collinear starts. The list's distances and energies, per magnetic atom, are from rougher runs with fewer k-points, on the structure relaxed from parallel spins. With the full k-points, and relaxed only where that promised a gain, the best other state lies 3.9 meV per magnetic atom higher. The list leaves out further states, from +15.8 up. The atoms that count as magnetic here are 2/3 of the Ag.", "It is a half-metal, with its gap in the majority spin."]}}